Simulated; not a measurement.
{"molecule": "WCl2(NH2)", "what": "How amidodichlorotungsten ionises, takes up an electron and breaks into ions, in the gas", "formula": "H2Cl2NW", "ligands": {"NH2": "amido"}, "about": "Each species is calculated as one molecule in vacuum, in its lowest form found. Molecules are chosen to fill series, and some have never been made.", "series": ["The ions of MCl2(NH2), in the gas", "The ions of WCl2X, in the gas", "The ions of WClₙ(NH2), in the gas", "The ions of WCl₃₋ₙ(NH2)ₙ, in the gas", "Ions by the loss of Cl from MCl2(NH2), in the gas", "Ions by the loss of Cl from WCl2X, in the gas", "Ions by the loss of Cl from WClₙ(NH2), in the gas", "Ions by the loss of NH2 from MCl2(NH2), in the gas", "Ions by the loss of X from WCl2X, in the gas", "Ions by the loss of NH2 from WClₙ(NH2), in the gas"], "method": {"program": "PySCF 2.15.1, with density fitting. Our own code converges most of its orbitals, by direct minimisation, moves the atoms, and does some of its sums in a faster order.", "structures": "Relaxed in ωB97X-D3(BJ) and def2-TZVP (def2-SVP on C and H past 12 atoms), with core potentials beyond Kr, and with diffuse s and p functions for an anion. Differences of its forces gave the harmonic vibrations. Hirshfeld's charges and spins rest on spherical, spin-restricted Hartree–Fock atoms in their ground configurations, with fractional fillings.", "search": "A neutral's shapes, conformers and spins were searched with the learned potential OrbMol-v2, and then with DFT. Each ion was relaxed in its likely spins, first in def2-SVP, from the neutral's structure, from forms that the potential proposed and, with up to 8 atoms, from stretched and bent ones. It's the lowest form that any start reached, even if its bonds changed. Other isomers weren't searched for, and may lie lower.", "energies": "Differences of single points on those structures, with all electrons and scalar relativity (X2C), in x2c-TZVPPall with diffuse s, p and d functions (on H, x2c-TZVPall with a diffuse s). Each electronic state is the lowest found in ωB97X-D3(BJ), and the other methods start from it. Open shells are unrestricted, and so is a singlet where that was found to lower it. The main method is ωB97M-V, whose VV10 term is added after convergence, and B2GP-PLYP is a double hybrid. Each species has the spin that is lowest in ωB97M-V, unless all three other functionals put another lower. PBE0, and r²SCAN more so, tend to spread a hole or an extra electron too widely, which makes such ions too stable. An anion counts only if it holds its electron, in ωB97M-V and at its own structure, since the energy of one that doesn't depends on the basis.", "CCSD(T)": "On BHandHLYP's determinant of the same state, in x2c-QZVPPall with diffuse s to f functions (on H, x2c-TZVPPall with diffuse s and p). The empty orbitals are cut to the natural ones with fillings over about 10⁻⁴, and MP2 adds the rest. The valence is correlated, with the outer core of groups 1 to 12 and the filled d shell of groups 13 and 14. It isn't extrapolated to a complete basis.", "shared_terms": "Every method's value includes the same spin–orbit shift, from two-component X2C with Boettger's screening, in a split-valence basis, with 30% exact and 70% non-collinear Slater exchange, whose spin part is scaled where a transition metal's spin would otherwise change. In tests that scaling itself lowered a state by up to 0.14 eV (2% of an ionisation energy), and which states had it isn't recorded. The shift can also miss much of a degenerate level's lowering, which matters most in small radicals of heavy metals. Adiabatic values and thresholds are for 0 K, with the same unscaled zero-point energies. Vertical ones have none. An affinity is positive where the anion lies below the neutral.", "neutrals_whose_search_was_refined_in_PBE0-D3(BJ)_in_dft": ["WCl2", "NH2"]}, "checks_against_measurements": ["On 24 measured vertical ionisation energies of transition metals' compounds (d⁰ and d¹⁰ halides and oxides, metallocenes and two carbonyls), ωB97M-V is off by a mean of 0.22 eV (2.3%), which passes the limit of 5% that was set beforehand, as do its trends. It had no case like this one, so this counts as unchecked.", "On 23 measured adiabatic ionisation energies of transition metals' compounds (small oxides, carbonyls, Cp compounds and three monofluorides), ωB97M-V is off by a mean of 0.22 eV (2.9%), which passes the limit of 5% that was set beforehand, as do its trends. It had no case like this one, so this counts as unchecked.", "On 36 measured adiabatic electron affinities of transition metals' compounds (mostly oxides and carbonyls, with only two halides), ωB97M-V is off by a mean of 0.20 eV (9.8%), which passes the limit of 12% that was set beforehand, as do its trends. It had no case like this one, so this counts as unchecked.", "On 14 measured vertical detachment energies (two thirds of them of metal halides' closed-shell anions), ωB97M-V is off by a mean of 0.13 eV (2.7%), but that is too few to judge. It gave no value for 1 more. Its mean signed error is -2.0%, and its largest is 0.22 eV. Its differences between related molecules are 17% off, and 5 of the 5 that are clearly not zero have the right sign. The other methods' mean errors are PBE0-D3(BJ) 11.1% on 14, r²SCAN-D4 15.0% on 14, B2GP-PLYP-D3(BJ) 5.4% on 14, CCSD(T) 1.2% on 14.", "On 16 measured thresholds of dissociative ionisation (of halomethanes, three hydrides and three carbonyls), ωB97M-V is off by a mean of 0.25 eV (2.1%), which passes the limit of 3% that was set beforehand, as do its trends. It had no case like this one, so this counts as unchecked.", "Vertical affinities and the other thresholds have no check of their own."], "check_of_the_search": "120 of these molecules, of up to 25 atoms, were drawn at random and calculated again from other starts, with twice the search. Of 63 main-group ones, 59 kept their ionisation energies and adiabatic affinity within 0.05 eV (about 0.5% of an ionisation energy), and in 1 a value changed by over 0.2 eV or only one search found the ion. Of 57 with a transition metal, 54 kept their ionisation energies and adiabatic affinity within 0.05 eV (about 0.5% of an ionisation energy), and in none a value changed by over 0.2 eV or only one search found the ion.", "check_in_a_second_code": "Psi4 1.11 repeated ωB97M-V's single points for 56 small molecules drawn at random, from its own first guess and with no search for the electronic state. Of 99 adiabatic ionisation energies and affinities, 88 agree within 0.02 eV (about 0.2% of an ionisation energy, or 1% of an affinity), and 9 differ by over 0.1 eV. In 8 of those Psi4's total energies are the higher, as they would be if it stopped in a higher state. The median difference is 0.3 meV. ", "doubts": ["Some of these results are doubtful; see the notes after them."], "ionisation": {"vertical_ionisation_energy": {"eV": {"ωB97M-V": 8.03, "PBE0-D3(BJ)": 7.98, "r²SCAN-D4": 7.81, "B2GP-PLYP-D3(BJ)": 7.87, "CCSD(T)": 7.95}, "agreement": "They agree on its sign, and span 0.22 eV (3% of ωB97M-V's).", "of_which_eV": {"spin–orbit": -0.04}}, "adiabatic_ionisation_energy": {"eV": {"ωB97M-V": 7.7, "PBE0-D3(BJ)": 7.65, "r²SCAN-D4": 7.51, "B2GP-PLYP-D3(BJ)": 7.58, "CCSD(T)": 7.69}, "agreement": "They agree on its sign, and span 0.19 eV (2% of ωB97M-V's).", "of_which_eV": {"zero-point": 0.01, "spin–orbit": -0.05}}, "the_ion's_relaxation_from_the_neutral's_structure_in_ωB97M-V_eV": -0.34, "the_orbital_that_is_emptied_in_ωB97M-V": {"percent_on": {"W 5d": 74, "Cl 3p": 24}, "rms_radius_Å": 1.6, "without_that_electron_it_is_a": "triplet"}}, "attachment": {"vertical_electron_affinity": {"eV": {"ωB97M-V": 0.97, "PBE0-D3(BJ)": 0.84, "r²SCAN-D4": 0.87, "B2GP-PLYP-D3(BJ)": 1.04, "CCSD(T)": 1.08}, "agreement": "They agree on its sign, and span 0.24 eV (25% of ωB97M-V's).", "of_which_eV": {"spin–orbit": 0.01}}, "adiabatic_electron_affinity": {"eV": {"ωB97M-V": 1.03, "PBE0-D3(BJ)": 0.88, "r²SCAN-D4": 0.91, "B2GP-PLYP-D3(BJ)": 1.08, "CCSD(T)": 1.13}, "agreement": "They agree on its sign, and span 0.25 eV (24% of ωB97M-V's).", "of_which_eV": {"zero-point": 0.03, "spin–orbit": 0.01}}, "anion's_vertical_detachment_energy": {"eV": {"ωB97M-V": 1.05, "PBE0-D3(BJ)": 0.91, "r²SCAN-D4": 0.94, "B2GP-PLYP-D3(BJ)": 1.11, "CCSD(T)": 1.14}, "agreement": "They agree on its sign, and span 0.23 eV (22% of ωB97M-V's).", "of_which_eV": {"spin–orbit": 0.02}}, "the_ion's_relaxation_from_the_neutral's_structure_in_ωB97M-V_eV": -0.02, "the_extra_electron's_orbital_in_the_relaxed_anion_in_ωB97M-V": {"percent_on": {"W 5d": 58, "W 6s": 35, "beyond the free atoms' filled and partly filled shells": 5}, "rms_radius_Å": 2.0, "without_that_electron_it_is_a": "quartet"}}, "breaking": {"a_threshold_is": "The least energy that an electron has to bring, for two parts at rest in their lowest forms. An ion can appear later than that, since no barrier or rate of breaking is calculated, and attachment happens only at the molecule's resonances, which aren't calculated either. A negative threshold means that the step gives out energy. To break a bond into neutrals or an ion pair, an electron usually has to excite the molecule first, which can take several eV more than the energy given. Only the breaks that are listed were calculated, and another, such as one within a ligand or the loss of H2 or HX, may need less.", "breaks": [{"parts": [{"species": "WCl(NH2)", "name": "amidochlorotungsten", "spins": {"WCl(NH2)": "quintet", "WCl(NH2)⁺": "quartet", "WCl(NH2)⁻": "quartet"}, "in_ωB97M-V_eV": {"adiabatic ionisation energy": 7.28, "adiabatic electron affinity": 1.38}}, {"species": "Cl", "name": "chlorine atom", "spins": {"Cl": "doublet", "Cl⁺": "triplet", "Cl⁻": "singlet"}, "in_ωB97M-V_eV": {"adiabatic ionisation energy": 12.99, "adiabatic electron affinity": 3.59}}], "thresholds": [{"bond dissociation energy at 0 K": "WCl2(NH2) → WCl(NH2) + Cl", "eV": {"ωB97M-V": 4.65, "PBE0-D3(BJ)": 4.61, "r²SCAN-D4": 4.68, "B2GP-PLYP-D3(BJ)": 4.67, "CCSD(T)": 4.54}, "agreement": "They agree on its sign, and span 0.14 eV (3% of ωB97M-V's).", "of_which_eV": {"zero-point": -0.05, "spin–orbit": -0.03}}, {"dissociative ionisation": "e⁻ + WCl2(NH2) → WCl(NH2)⁺ + Cl + 2 e⁻", "eV": {"ωB97M-V": 11.93, "PBE0-D3(BJ)": 11.89, "r²SCAN-D4": 11.88, "B2GP-PLYP-D3(BJ)": 11.89, "CCSD(T)": 11.86}, "agreement": "They agree on its sign, and span 0.07 eV (1% of ωB97M-V's).", "of_which_eV": {"zero-point": -0.04, "spin–orbit": -0.06}, "dissociation_energy_of_WCl2(NH2)⁺_into_these_in_ωB97M-V_eV": 4.23}, {"dissociative ionisation": "e⁻ + WCl2(NH2) → WCl(NH2) + Cl⁺ + 2 e⁻", "eV": {"ωB97M-V": 17.63, "PBE0-D3(BJ)": 17.58, "r²SCAN-D4": 17.7, "B2GP-PLYP-D3(BJ)": 17.56, "CCSD(T)": 17.44}, "agreement": "They agree on its sign, and span 0.26 eV (1% of ωB97M-V's).", "of_which_eV": {"zero-point": -0.05, "spin–orbit": 0.0}, "dissociation_energy_of_WCl2(NH2)⁺_into_these_in_ωB97M-V_eV": 9.93}, {"dissociative attachment": "e⁻ + WCl2(NH2) → WCl(NH2)⁻ + Cl", "eV": {"ωB97M-V": 3.27, "PBE0-D3(BJ)": 3.56, "r²SCAN-D4": 3.75, "B2GP-PLYP-D3(BJ)": 3.38, "CCSD(T)": 3.19}, "agreement": "They agree on its sign, and span 0.56 eV (17% of ωB97M-V's).", "of_which_eV": {"zero-point": -0.08, "spin–orbit": -0.05}, "dissociation_energy_of_WCl2(NH2)⁻_into_these_in_ωB97M-V_eV": 4.29}, {"dissociative attachment": "e⁻ + WCl2(NH2) → WCl(NH2) + Cl⁻", "eV": {"ωB97M-V": 1.06, "PBE0-D3(BJ)": 1.09, "r²SCAN-D4": 1.11, "B2GP-PLYP-D3(BJ)": 1.16, "CCSD(T)": 1.02}, "agreement": "They agree on its sign, and span 0.14 eV (13% of ωB97M-V's).", "of_which_eV": {"zero-point": -0.05, "spin–orbit": 0.01}, "dissociation_energy_of_WCl2(NH2)⁻_into_these_in_ωB97M-V_eV": 2.09}, {"ion pair": "e⁻ + WCl2(NH2) → WCl(NH2)⁺ + Cl⁻ + e⁻", "eV": {"ωB97M-V": 8.34, "PBE0-D3(BJ)": 8.37, "r²SCAN-D4": 8.31, "B2GP-PLYP-D3(BJ)": 8.38, "CCSD(T)": 8.34}, "agreement": "They agree on its sign, and span 0.07 eV (1% of ωB97M-V's).", "of_which_eV": {"zero-point": -0.04, "spin–orbit": -0.02}}]}, {"parts": [{"species": "WCl2", "name": "tungsten dichloride", "spins": {"WCl2": "quintet", "WCl2⁺": "quartet", "WCl2⁻": "quartet"}, "in_ωB97M-V_eV": {"adiabatic ionisation energy": 8.04, "adiabatic electron affinity": 2.15}}, {"species": "NH2", "name": "amino radical", "spins": {"NH2": "doublet", "NH2⁺": "triplet", "NH2⁻": "singlet"}, "in_ωB97M-V_eV": {"adiabatic ionisation energy": 11.11, "adiabatic electron affinity": 0.67}}], "thresholds": [{"bond dissociation energy at 0 K": "WCl2(NH2) → WCl2 + NH2", "eV": {"ωB97M-V": 4.29, "PBE0-D3(BJ)": 4.23, "r²SCAN-D4": 4.2, "B2GP-PLYP-D3(BJ)": 4.34, "CCSD(T)": 4.24}, "agreement": "They agree on its sign, and span 0.14 eV (3% of ωB97M-V's).", "of_which_eV": {"zero-point": -0.18, "spin–orbit": 0.01}}, {"dissociative ionisation": "e⁻ + WCl2(NH2) → WCl2⁺ + NH2 + 2 e⁻", "eV": {"ωB97M-V": 12.32, "PBE0-D3(BJ)": 12.25, "r²SCAN-D4": 12.12, "B2GP-PLYP-D3(BJ)": 12.26, "CCSD(T)": 12.22}, "agreement": "They agree on its sign, and span 0.20 eV (2% of ωB97M-V's).", "of_which_eV": {"zero-point": -0.17, "spin–orbit": 0.0}, "dissociation_energy_of_WCl2(NH2)⁺_into_these_in_ωB97M-V_eV": 4.62}, {"dissociative ionisation": "e⁻ + WCl2(NH2) → WCl2 + NH2⁺ + 2 e⁻", "eV": {"ωB97M-V": 15.39, "PBE0-D3(BJ)": 15.33, "r²SCAN-D4": 15.29, "B2GP-PLYP-D3(BJ)": 15.42, "CCSD(T)": 15.36}, "agreement": "They agree on its sign, and span 0.13 eV (1% of ωB97M-V's).", "of_which_eV": {"zero-point": -0.24, "spin–orbit": 0.01}, "dissociation_energy_of_WCl2(NH2)⁺_into_these_in_ωB97M-V_eV": 7.69}, {"dissociative attachment": "e⁻ + WCl2(NH2) → WCl2⁻ + NH2", "eV": {"ωB97M-V": 2.14, "PBE0-D3(BJ)": 2.45, "r²SCAN-D4": 2.56, "B2GP-PLYP-D3(BJ)": 2.31, "CCSD(T)": 2.17}, "agreement": "They agree on its sign, and span 0.42 eV (20% of ωB97M-V's).", "of_which_eV": {"zero-point": -0.19, "spin–orbit": -0.21}, "dissociation_energy_of_WCl2(NH2)⁻_into_these_in_ωB97M-V_eV": 3.16}, {"dissociative attachment": "e⁻ + WCl2(NH2) → WCl2 + NH2⁻", "eV": {"ωB97M-V": 3.62, "PBE0-D3(BJ)": 3.69, "r²SCAN-D4": 3.67, "B2GP-PLYP-D3(BJ)": 3.7, "CCSD(T)": 3.52}, "agreement": "They agree on its sign, and span 0.18 eV (5% of ωB97M-V's).", "of_which_eV": {"zero-point": -0.19, "spin–orbit": 0.01}, "dissociation_energy_of_WCl2(NH2)⁻_into_these_in_ωB97M-V_eV": 4.64}, {"ion pair": "e⁻ + WCl2(NH2) → WCl2⁺ + NH2⁻ + e⁻", "eV": {"ωB97M-V": 11.65, "PBE0-D3(BJ)": 11.71, "r²SCAN-D4": 11.59, "B2GP-PLYP-D3(BJ)": 11.61, "CCSD(T)": 11.5}, "agreement": "They agree on its sign, and span 0.21 eV (2% of ωB97M-V's).", "of_which_eV": {"zero-point": -0.18, "spin–orbit": 0.0}}]}], "notes": ["In ωB97M-V the lowest dissociative ionisation here is e⁻ + WCl2(NH2) → WCl(NH2)⁺ + Cl + 2 e⁻, at 11.93 eV. It's the lowest in the other methods too.", "In ωB97M-V the lowest dissociative attachment here is e⁻ + WCl2(NH2) → WCl(NH2) + Cl⁻, at 1.06 eV. It's the lowest in the other methods too."]}, "structures": [{"species": "WCl2(NH2)", "spin": "quartet", "⟨S²⟩_in_ωB97M-V": 3.76, "spins_relaxed": ["doublet", "quartet"], "electronic_energies_of_other_low_spins_over_this_one_eV": {"doublet": {"ωB97M-V": 0.39, "PBE0-D3(BJ)": 0.51, "r²SCAN-D4": 0.37, "B2GP-PLYP-D3(BJ)": 0.43, "note": "This is a mixture of spins (⟨S²⟩ is 1.36 in ωB97M-V), so the pure doublet's gap may differ much."}}, "starts_relaxed": {"by the learned potential": 50, "by DFT": 10}, "in_ωB97X-D3(BJ)": {"parts": [{"part": "W", "count": 1, "Hirshfeld_charge_e": 0.43, "Hirshfeld_spin": 2.69}, {"part": "Cl", "count": 2, "distances_Å": {"W–Cl": 2.28}, "Hirshfeld_charge_e": -0.19, "Hirshfeld_spin": 0.12}, {"part": "NH2", "count": 1, "distances_Å": {"W–N": 1.916}, "Hirshfeld_charge_e": -0.04, "Hirshfeld_spin": 0.08}], "angles_degrees": {"Cl–W–Cl": [125], "Cl–W–N": [118]}, "zero_point_energy_eV": 0.757, "harmonic_wavenumbers_cm⁻¹": "95 96 154 362 392 410 559 663 729 1576 3546 3635", "atoms_Å": "W 0.000 0.000 0.000; Cl 0.643 -2.134 -0.477; Cl -0.670 1.532 -1.550; N 0.025 0.546 1.837; H 0.823 0.961 2.301; H -0.757 0.456 2.473"}}, {"species": "WCl2(NH2)⁺", "spin": "triplet", "⟨S²⟩_in_ωB97M-V": 2.02, "spins_relaxed": ["singlet", "triplet", "quintet"], "electronic_energies_of_other_low_spins_over_this_one_eV": {"singlet": {"ωB97M-V": 0.05, "PBE0-D3(BJ)": 0.17, "r²SCAN-D4": 0.07, "B2GP-PLYP-D3(BJ)": 0.09, "note": "This is a mixture of spins (⟨S²⟩ is 0.62 in ωB97M-V), so the pure singlet's gap may differ much."}}, "starts_relaxed": {"by the learned potential": 48, "by DFT": 16}, "in_ωB97X-D3(BJ)": {"parts": [{"part": "W", "count": 1, "Hirshfeld_charge_e": 0.75, "Hirshfeld_spin": 1.82}, {"part": "Cl", "count": 2, "distances_Å": {"W–Cl": 2.194}, "Hirshfeld_charge_e": 0.03, "Hirshfeld_spin": 0.11}, {"part": "NH2", "count": 1, "distances_Å": {"W–N": 1.867}, "Hirshfeld_charge_e": 0.19, "Hirshfeld_spin": -0.03}], "angles_degrees": {"Cl–W–Cl": [115], "Cl–W–N": [122]}, "zero_point_energy_eV": 0.764, "harmonic_wavenumbers_cm⁻¹": "57 111 123 421 460 467 588 720 798 1540 3478 3565", "atoms_Å": "W 0.000 0.000 0.000; Cl 1.082 -1.777 -0.696; Cl -1.089 1.104 -1.551; N 0.009 0.537 1.788; H 0.502 0.051 2.537; H -0.478 1.357 2.151"}}, {"species": "WCl2(NH2)⁻", "spin": "triplet", "⟨S²⟩_in_ωB97M-V": 2.03, "spins_relaxed": ["singlet", "triplet", "quintet"], "electronic_energies_of_other_low_spins_over_this_one_eV": {"quintet": {"ωB97M-V": 0.04, "PBE0-D3(BJ)": -0.06, "r²SCAN-D4": 0.01, "B2GP-PLYP-D3(BJ)": 0.18}, "singlet": {"ωB97M-V": 0.34, "PBE0-D3(BJ)": 0.34, "r²SCAN-D4": 0.26, "B2GP-PLYP-D3(BJ)": 0.37, "note": "This is a mixture of spins (⟨S²⟩ is 0.99 in ωB97M-V), so the pure singlet's gap may differ much. It's probably about twice as large."}}, "starts_relaxed": {"by the learned potential": 66, "by DFT": 21}, "in_ωB97X-D3(BJ)": {"parts": [{"part": "W", "count": 1, "Hirshfeld_charge_e": -0.12, "Hirshfeld_spin": 1.79}, {"part": "Cl", "count": 2, "distances_Å": {"W–Cl": 2.323}, "Hirshfeld_charge_e": -0.34, "Hirshfeld_spin": 0.08}, {"part": "NH2", "count": 1, "distances_Å": {"W–N": 1.929}, "Hirshfeld_charge_e": -0.2, "Hirshfeld_spin": 0.05}], "angles_degrees": {"Cl–W–Cl": [129], "Cl–W–N": [116]}, "zero_point_energy_eV": 0.724, "harmonic_wavenumbers_cm⁻¹": "79 104 139 340 352 373 430 551 677 1510 3518 3604", "atoms_Å": "W 0.000 0.000 0.000; Cl 0.685 -2.205 -0.254; Cl -0.684 1.508 -1.630; N 0.002 0.669 1.809; H 0.801 1.119 2.238; H -0.796 0.604 2.429"}}], "notes_on_the_results": {"doubts": ["The singlet of WCl2(NH2)⁺ lies too close to its triplet to be sure of its spin.", "The methods disagree on the spin of WCl2(NH2)⁻: the quintet is lower in PBE0-D3(BJ), by up to 0.06 eV. The relaxed WCl2(NH2)⁻ is taken as the triplet in every method.", "The triplet of WCl(NH2) lies too close to its quintet to be sure of its spin.", "The triplet of WCl2 lies too close to its quintet to be sure of its spin.", "The methods disagree on the spin of WCl2⁻: the sextet is lower in PBE0-D3(BJ) and r²SCAN-D4, by up to 0.41 eV. The relaxed WCl2⁻ is taken as the quartet in every method."]}, "run_times": ["search over shapes, conformers and spins, with the learned potential OrbMol-v2, 2 runs (5 to 6 atoms): 31 s each on 4 vCPUs (AMD EPYC).", "ωB97X-D3(BJ) relaxations of a neutral species, with its vibrations, and its single points in four functionals and with spin–orbit coupling, and its ions at that structure, its Hartree–Fock orbitals and its dipole in small fields, in PySCF, 5 runs (1 to 6 atoms): 20 to 1,736 s each on 4 vCPUs (AMD EPYC).", "CCSD(T) in a quadruple-zeta basis, in PySCF, 6 runs (6 atoms): 341 to 1,363 s each on 16 vCPUs (AMD EPYC, Intel Xeon).", "search over the ions' shapes, conformers and spins, with the learned potential OrbMol-v2, 4 runs (3 to 6 atoms): 16 to 42 s each on 4 vCPUs (AMD EPYC).", "ωB97X-D3(BJ) relaxations of a cation, with its vibrations, and its single points in four functionals and with spin–orbit coupling, in PySCF, 5 runs (1 to 6 atoms): 14 to 1,456 s each on 4 vCPUs (AMD EPYC).", "ωB97X-D3(BJ) relaxations of an anion, with its vibrations, and its single points in four functionals and with spin–orbit coupling, in PySCF, 5 runs (1 to 6 atoms): 13 to 1,898 s each on 4 vCPUs (AMD EPYC).", "CCSD(T) in a quadruple-zeta basis, in PySCF, 12 runs (3 to 5 atoms): 191 to 607 s each on 8 vCPUs (AMD EPYC, Intel Xeon).", "CCSD(T) in a quadruple-zeta basis, in PySCF, 6 runs (1 to 3 atoms): 6 to 10 s each on 4 vCPUs (AMD EPYC)."]}